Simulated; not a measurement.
{"formula": "SrLaAuZn", "space_group": "P4mm", "property": "optical response and colour of a metal", "method": {"name": "r²SCAN", "program": "dft", "known_error": "In our tests on 21 metals, its reflectance near 633 nm missed the measured one by 4 percentage points in the median, but by 19 to 28 in copper, TiN and AuAl₂, and in an earlier test by 38 in VN."}, "notes": ["The spectrum is that of independent particles, without local fields or spin–orbit coupling. The free electrons' damping isn't calculated, but taken as 0.1 eV. The transitions between bands are smeared by 0.1 eV, and their lifetimes, which would smooth peaks and dips, are left out.", "A reflectance is a flat surface's at normal incidence, and the colour is that of its mirror reflection in daylight. They and ε are means over polarisations. The film is free-standing and has that mean ε, and the sunlight is AM1.5G. The sphere is far smaller than the wavelength, and a value for a range is a mean over photon energy. The dip is the lowest clear local minimum from 390 to 750 nm, and its place is only rough.", "r²SCAN puts the filled d bands of Au too high, so any transitions from them begin too low, in a true metal by some tenths of an eV. r²SCAN misplaces the f levels of La, so the transitions from or to them are unreliable.", "The lowest plasmon is taken as the first energy at which ε₁ rises through zero with an ε₂ under 2, or under 5 if that zero is sharp. The strongest peak of energy loss can lie far higher. Over 8 eV ε₁ often grazes zero, so the plasmon can be many eV wide, and another zero could have counted. Its energy hasn't been tested against measurement."], "values": {"unscreened_plasma_energy_of_free_electrons_eV": 3.66, "least_unscreened_plasma_energy_over_polarisations_eV": 2.42, "polarisation_of_plasmon_and_onset": "across c", "lowest_plasmon_eV": 11.29, "interband_onset_eV": null, "reflectance_percent": {"450 nm": 51, "550 nm": 64, "633 nm": 63, "650 nm": 64}, "permittivity_at_633_nm": {"ε1": -8.5, "ε2": 13}, "dip_in_reflectance": {"wavelength_nm": 580, "reflectance_percent": 61}, "interband_ε2": {"0.5 eV": 91, "0.75 eV": 53, "1 eV": 32, "1.25 eV": 25, "1.5 eV": 17, "2 eV": 12, "3 eV": 4.7, "5 eV": 5.4}, "plasmonic_quality_−ε1/ε2_at_633_nm": 0.68, "colour_CIELAB": {"L*": 83, "a*": -6, "b*": 11, "C*": 12}, "sunlight_absorbed_by_an_opaque_piece_percent": 36, "daylight_through_a_10_nm_film_percent": 37, "width_of_hyperbolic_range_eV": 0.0, "absorption_of_a_small_sphere_in_water_um2_per_um3": {"400 to 700 nm": 35, "700 to 1350 nm": 5.9}, "mean_interband_ε2_from_800_to_2500_nm": 40}, "structure": {"cell": {"a": 3.823, "c": 7.595}, "sites": [["Sr", "1a", 0, 0, 0], ["La", "1a", 0, 0, 0.4937], ["Au", "1b", 0.5, 0.5, 0.2742], ["Zn", "1b", 0.5, 0.5, 0.7231]], "relaxed_in": "r²SCAN", "starting_structure": "a calculated one from the Alexandria database"}, "ground_state": {"method": "r²SCAN", "program": "dft", "energy_above_hull_meV_per_atom": 57, "magnetic_order": "none"}, "notes_on_the_results": {"notes": ["The free electrons' plasma energy is 3.66 eV (4.1 across c and 2.4 along c). The plasmon is given for light polarised across c, where the crystal conducts best. That polarisation's ε₁ first rises through zero at 3.35 eV, but with an ε₂ of 4.8 that is too damped to count as a plasmon. With such a loss a zero counts only if its width is under a fifth of its energy, and this one's width is 1.45 eV. The lowest zero that is sharp, or has little loss, is the plasmon at 11.29 eV.", "Up to 8 eV, the mean ε₂ of the transitions between bands has a local peak of 6.7 at 3.8 eV. For light polarised across c, the ε₂ of the transitions between bands is already over 1 at 0.3 eV, the lowest energy that is looked at, so no onset is given. A clear window, in which it stays under 1 just above the plasmon, is looked for only where the plasmon lies under 5 eV.", "At 633 nm, depending on the polarisation, it reflects 66% across c and 58% along c, a contrast of 8 points.", "Between 0.5 and 5 eV, a small sphere of it in water absorbs with its most prominent peak at 2.84 eV, where its cross-section for each volume is 61 μm² per μm³ and ε is −2.8 + 4.8i for the polarisation that absorbs most. By 5 eV that cross-section has risen further, to 81. The sphere's plasmon needs ε₁ near −3.5 and a small ε₂.", "From 3.81 eV to 4.45 eV, ε₁ is negative for one polarisation and positive for another, and that is the widest of several such stretches. But to count as hyperbolic it has to be larger in size than ε₂ in both, and no such range is 0.05 eV wide. Within that stretch it comes nearest at 4.00 eV, where ε is −0.94 + 6.1i across c and 1.9 + 6.5i along c."]}, "run_times": {"this_property": ["r²SCAN single point with independent-particle optics (4 atoms, 512 k-points, 76 bands, k·p interpolation between the k-points): 46 s on 4 vCPUs (AMD EPYC)."]}}